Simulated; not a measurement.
{"formula": "Ba3SnN", "space_group": "P6_3/mmc", "property": "magnetic moments under pressure", "method": {"name": "r²SCAN+rVV10, from cells of slightly less and more volume with the shape and atoms relaxed, at 0 K", "program": "dft", "known_error": "In our tests of r²SCAN on three strongly magnetic metals, the net moment's fall with pressure was within 12% of the measured one in two of them, but three times too small in YFe₂, and in 29 crystals whose d ln m/d ln V was 1 or more, another meta-GGA found no magnetic order in half, and typically differed by a factor of two in the rest."}, "notes": ["The values leave out spin–orbit coupling."], "caution": "The crystal's structure or ground state is in some doubt; see the notes after the results.", "structure": {"cell": {"a": 7.641, "c": 6.657}, "sites": [["Ba", "6h", 0.8417, 0.6834, 0.25], ["Sn", "2c", "1/3", "2/3", 0.25], ["N", "2a", 0, 0, 0]], "relaxed_in": "r²SCAN+rVV10", "starting_structure": "a calculated one, made by putting other elements into a structure from the Materials Project or the Crystallography Open Database and relaxing it with the learned potential PET-OMat"}, "values": {"log_moment_slope_with_log_volume": 1.28, "hydrostatic_bulk_modulus_GPa": 25.2}, "ground_state": {"method": "r²SCAN+rVV10", "program": "dft", "energy_above_hull_meV_per_atom": 13, "magnetic_order": "ferromagnetic"}, "notes_on_the_results": {"notes": ["With 2% less and more volume (steps of 0.02 in ln V), and the shape and atoms relaxed, in the same magnetic order, the pressure changes by +0.52 and −0.49 GPa, which is a bulk modulus of 25.2 GPa. Each 1% of volume changes a by 0.37% and c by 0.27%.", "The integral of the spin density's size, which is 0.16 μB per atom, changes by −2.40% when squeezed and by +2.70% when stretched, so d ln m/d ln V is 1.28. The net moment changes by −0.017 and +0.020 μB per formula unit.", "The remaining notes are on the crystal's structure and ground state.", "DFT often gives a metal weak moments that the real one lacks, so this one's may not be real."]}, "run_times": {"this_property": ["r²SCAN+rVV10 relaxation in a fixed cell, 5 runs (10 atoms, 392 k-points, spin-polarised): from 19 s (1 step) to 35 s (3 steps) on 16 vCPUs (AMD EPYC), summing to 2.1 min."]}}